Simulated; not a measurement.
{"formula": "Ag6Te2Se", "space_group": "C2/m", "property": "orbital make-up of the electronic states", "method": {"name": "r²SCAN, with Löwdin's projections of the states", "program": "our DFT code", "known_error": "In our tests on 61 crystals, our DFT code and VASP agreed within 0.05 eV on a centre and 1 point on a share nine times in ten, but another choice of orbitals often changes a share by 10 to 60% of itself, and typically moves a centre by 0.1 eV, or by 0.3 for an early metal's d and 0.7 for a metal's p."}, "notes": ["Our DFT code projects the states on free atoms' orbitals, made orthogonal by Löwdin's method, and our own script averages over energy, so counts and shares are approximate.", "A shell's centre is the mean energy of the middle 80% of its filled states, over all its element's atoms, and its marks are the means around their 10% and 90% points. Its count includes its share of the bonds, so a formally empty shell has one too.", "Energies are from the Fermi level, and states are counted down to −12 eV, or −17 for Te 5s, Te 5p and Se 4p. A shell may have gaps between its marks, so its centre is a mean and needn't be a level. Weight in a distant band can pull a mark far out, and the centre too.", "Densities of states are of both spins, and are converged to about 5%, except beside narrow peaks and in dips. Those at the Fermi level are averaged over about 0.1 eV, so beside a steep edge they take in its tail.", "The rest of the states lies in shells that aren't named, such as most elements' outer s, or in no orbital, as between the atoms. Most metals' empty p shells aren't projected on, so their neighbours' counts and shares take in part of that weight.", "These states are calculated without spin–orbit coupling, which would split Se 4p and Te 5p.", "The remaining notes are on the crystal's structure and ground state.", "r²SCAN puts Cu's and Ag's filled d levels too high, so such a compound's gap is typically 0.6 to 1.1 eV too narrow, and can close."], "structure": {"cell": {"a": 14.852, "b": 6.236, "c": 4.807, "beta": 107.61}, "sites": [["Ag", "4g", 0, 0.2439, 0], ["Ag", "8j", 0.1613, 0.2377, 0.7622], ["Te", "4i", 0.3314, 0, 0.7487], ["Se", "2c", 0, 0, 0.5]], "relaxed_in": "r²SCAN", "starting_structure": "a calculated one from the Alexandria database"}, "values": {"filled_shells": {"Ag 4d": {"electrons_per_atom": 9.9, "centre_eV": -4.44, "lower_mark_eV": -5.5, "upper_mark_eV": -3.1}, "Te 5s": {"electrons_per_atom": 1.8, "centre_eV": -11.9, "lower_mark_eV": -12.2, "upper_mark_eV": -7.4}, "Te 5p": {"electrons_per_atom": 4.8, "centre_eV": -3.33, "lower_mark_eV": -5.8, "upper_mark_eV": -0.9}, "Se 4p": {"electrons_per_atom": 4.9, "centre_eV": -3.43, "lower_mark_eV": -6.0, "upper_mark_eV": -0.9}}, "states_at_the_fermi_level_per_eV_per_atom": 0.008, "mean_states_per_eV_per_atom_in_ranges_from_the_fermi_level": {"−1.5 to 0 eV": 0.38, "−0.3 to 0 eV": 0.048, "0 to 0.3 eV": 0.005, "0 to 1.5 eV": 0.13}, "shares_at_the_fermi_level_percent": {"Te 5p": 46, "Se 4p": 28, "Ag 4d": 22, "the rest": 3}, "states_at_the_fermi_level_per_eV_per_atom_of_its_element": {"Ag 4d": 0.003, "Te 5s": 0.0, "Te 5p": 0.017, "Se 4p": 0.02}}, "ground_state": {"method": "r²SCAN", "program": "our DFT code", "energy_above_hull_meV_per_atom": 32, "magnetic_order": "none"}, "notes_on_the_results": {"notes": ["Within 1.5 eV of the Fermi level the density of states, per eV and atom and averaged over about 0.1 eV, is highest (0.62) at −1.10 eV. Within 1.5 eV of the Fermi level it is lowest (0.004) at +0.10 eV."]}, "run_times": {"this_property": ["Our DFT code, r²SCAN single point with density of states (9 atoms, 288 k-points, 2,016-point k-mesh for the density of states): 48 s on 16 vCPUs (AMD EPYC)."]}}